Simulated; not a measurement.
{"series": "Wet etching by HCl, with 3 further water molecules: Ga(OH)₂(H₂O) bound to an element of group V", "what_changes": "the group that leaves", "about": "These values are gathered from the members' own records, and the series may have further members that aren't given here. A pair of members is compared in the methods that have both. The methods disagree on it if two put it in opposite orders, each by more than any stated margin, and it's otherwise too close to tell if one is within that margin. Signs are counted likewise. A percentage is null where the mean size is within the margin. Agreement between methods doesn't show that they're right.", "quantities": [{"quantity": "the free-energy barrier at 25 °C, in kJ/mol, as the largest rise from the separate reactants, their complex or an intermediate", "methods_and_checks": ["Each cluster is a free molecule, whose name gives the bond that breaks after a dash, or as atoms 1 and 2 of its SMILES, and one step's rate isn't a film's etch rate. The functionals' values are def2-TZVPD single points by PySCF 2.15.1, in SMD water unless another continuum is named, on B3LYP-D4's structures, which a learned potential proposed, and with B3LYP-D4's vibrations. Any CCSD(T) is Psi4 1.11's DLPNO, with MP2's correction to the basis limit and ωB97M-V's solvation. The separate reactants are the cluster alone, and the etchant with its waters, each at 1 mol/L but for water, which is pure. Every method's barrier is along the path whose top is the lowest found by ωB97M-V, though it may start from a minimum beside that path, and every method's highest free energy is on that same path, which needn't be the lowest by the other methods. These calculations missed their check against measurements. ωB97M-V's barriers are 13 kJ/mol (17%) off on average for molecules in water, and order 49 of 53 clearly different pairs rightly, but its differences are about as far off as the measured ones are large. Against films' etch rates it's 27 kJ/mol (30%) off for Si, Ge and their compounds, and 44 (54%) too low for metals' oxides. It orders only 24 of 35 clear pairs of films rightly, and wrongly makes nitride faster than silica in dilute HF, and Ge slower than Si in H₂O₂.", "A metal starts with at most four neighbours here, fewer than it has in many solids, and so may react far more easily than its film. Its levels include its uptake of water, which is taken to be fast, so they aren't like for like with a nonmetal's. It can take up only the case's own few waters, which it shares with any second metal, so it may still have too few.", "The etchant's parts start together, and the cost of bringing them together from a dilute bath is left out."], "members": [{"member": "Ga(OH)₂(H₂O)–NH₂", "note": "Binding first. Its zero leaves out the coming together of Cl⁻ and H₃O⁺ from a dilute bath, whose free energy is +22 kJ/mol by ωB97M-V at 1 mol/L, from three waters round each. The cluster's form has NH₃(Ga) and OH(Ga) in place of the named form's NH₂(Ga) and OH₂(Ga), since none was found that is clearly lower by ωB97M-V.", "ωB97M-V": 39.4, "PBE0-D3(BJ)": 42.9, "r²SCAN-D4": 37.8, "LC-ωPBE-D3(BJ)": 43.6, "ωB97M-V in C-PCM": 35.3}, {"member": "Ga(OH)₂(H₂O)–PH₂", "note": "Binding first. Its zero leaves out the coming together of Cl⁻ and H₃O⁺ from a dilute bath, whose free energy is +22 kJ/mol by ωB97M-V at 1 mol/L, from three waters round each. Its record lists a doubt.", "ωB97M-V": 73.6, "PBE0-D3(BJ)": 60.9, "r²SCAN-D4": 55.9, "LC-ωPBE-D3(BJ)": 61.2, "CCSD(T)": 74.4, "ωB97M-V in C-PCM": 72.7}, {"member": "Ga(OH)₂(H₂O)–AsH₂", "note": "Binding first. Its zero leaves out the coming together of Cl⁻ and H₃O⁺ from a dilute bath, whose free energy is +22 kJ/mol by ωB97M-V at 1 mol/L, from three waters round each.", "ωB97M-V": 81.2, "PBE0-D3(BJ)": 71.7, "r²SCAN-D4": 68.1, "LC-ωPBE-D3(BJ)": 68.0, "CCSD(T)": 87.1, "ωB97M-V in C-PCM": 93.3}, {"member": "Ga(OH)₂(H₂O)–SbH₂", "note": "Binding first. Its zero leaves out the coming together of Cl⁻ and H₃O⁺ from a dilute bath, whose free energy is +22 kJ/mol by ωB97M-V at 1 mol/L, from three waters round each.", "ωB97M-V": 101.2, "PBE0-D3(BJ)": 92.9, "r²SCAN-D4": 90.9, "LC-ωPBE-D3(BJ)": 85.4, "ωB97M-V in C-PCM": 114.0}], "agreement": {"margin": 4.0, "all methods": {"on_each_member's_sign": {"agree": 4, "disagree": 0}, "on_each_pair's_order": {"agree": 6, "disagree": 0}}, "PBE0-D3(BJ) against ωB97M-V": {"on_each_member's_sign": {"agree": 4, "disagree": 0}, "on_each_pair's_order": {"agree": 6, "disagree": 0}, "mean_difference": -6.75, "mean_absolute_difference_as_percent_of_the_mean_size": 11.5, "mean_absolute_difference_in_changes_between_members_as_percent_of_their_mean_size": 25.8}, "r²SCAN-D4 against ωB97M-V": {"on_each_member's_sign": {"agree": 4, "disagree": 0}, "on_each_pair's_order": {"agree": 6, "disagree": 0}, "mean_difference": -10.7, "mean_absolute_difference_as_percent_of_the_mean_size": 14.5, "mean_absolute_difference_in_changes_between_members_as_percent_of_their_mean_size": 26.5}, "LC-ωPBE-D3(BJ) against ωB97M-V": {"on_each_member's_sign": {"agree": 4, "disagree": 0}, "on_each_pair's_order": {"agree": 6, "disagree": 0}, "mean_difference": -9.3, "mean_absolute_difference_as_percent_of_the_mean_size": 15.4, "mean_absolute_difference_in_changes_between_members_as_percent_of_their_mean_size": 31.5}, "ωB97M-V in C-PCM against ωB97M-V": {"on_each_member's_sign": {"agree": 4, "disagree": 0}, "on_each_pair's_order": {"agree": 6, "disagree": 0}, "mean_difference": 4.97, "mean_absolute_difference_as_percent_of_the_mean_size": 10.1, "mean_absolute_difference_in_changes_between_members_as_percent_of_their_mean_size": 33.0}, "CCSD(T) against ωB97M-V": {"on_each_member's_sign": {"agree": 2, "disagree": 0}, "on_each_pair's_order": {"agree": 1, "disagree": 0}, "mean_difference": 3.35, "mean_absolute_difference_as_percent_of_the_mean_size": 4.3, "mean_absolute_difference_in_changes_between_members_as_percent_of_their_mean_size": 67.1}}}, {"quantity": "the path's highest free energy above the separate reactants at 25 °C, in kJ/mol", "methods_and_checks": ["Each cluster is a free molecule, whose name gives the bond that breaks after a dash, or as atoms 1 and 2 of its SMILES, and one step's rate isn't a film's etch rate. The functionals' values are def2-TZVPD single points by PySCF 2.15.1, in SMD water unless another continuum is named, on B3LYP-D4's structures, which a learned potential proposed, and with B3LYP-D4's vibrations. Any CCSD(T) is Psi4 1.11's DLPNO, with MP2's correction to the basis limit and ωB97M-V's solvation. The separate reactants are the cluster alone, and the etchant with its waters, each at 1 mol/L but for water, which is pure. Every method's barrier is along the path whose top is the lowest found by ωB97M-V, though it may start from a minimum beside that path, and every method's highest free energy is on that same path, which needn't be the lowest by the other methods. These calculations missed their check against measurements. ωB97M-V's barriers are 13 kJ/mol (17%) off on average for molecules in water, and order 49 of 53 clearly different pairs rightly, but its differences are about as far off as the measured ones are large. Against films' etch rates it's 27 kJ/mol (30%) off for Si, Ge and their compounds, and 44 (54%) too low for metals' oxides. It orders only 24 of 35 clear pairs of films rightly, and wrongly makes nitride faster than silica in dilute HF, and Ge slower than Si in H₂O₂.", "A metal starts with at most four neighbours here, fewer than it has in many solids, and so may react far more easily than its film. Its levels include its uptake of water, which is taken to be fast, so they aren't like for like with a nonmetal's. It can take up only the case's own few waters, which it shares with any second metal, so it may still have too few.", "The etchant's parts start together, and the cost of bringing them together from a dilute bath is left out."], "members": [{"member": "Ga(OH)₂(H₂O)–NH₂", "ωB97M-V": 6.6, "PBE0-D3(BJ)": 8.2, "r²SCAN-D4": 7.7, "LC-ωPBE-D3(BJ)": 13.1, "ωB97M-V in C-PCM": -7.5}, {"member": "Ga(OH)₂(H₂O)–PH₂", "ωB97M-V": 18.7, "PBE0-D3(BJ)": 1.0, "r²SCAN-D4": 1.0, "LC-ωPBE-D3(BJ)": 4.8, "CCSD(T)": 18.2, "ωB97M-V in C-PCM": 3.8}, {"member": "Ga(OH)₂(H₂O)–AsH₂", "ωB97M-V": 26.8, "PBE0-D3(BJ)": 12.3, "r²SCAN-D4": 13.6, "LC-ωPBE-D3(BJ)": 12.2, "CCSD(T)": 31.6, "ωB97M-V in C-PCM": 25.1}, {"member": "Ga(OH)₂(H₂O)–SbH₂", "ωB97M-V": 49.6, "PBE0-D3(BJ)": 36.5, "r²SCAN-D4": 39.4, "LC-ωPBE-D3(BJ)": 32.7, "ωB97M-V in C-PCM": 48.4}], "agreement": {"margin": 4.0, "all methods": {"on_each_member's_sign": {"agree": 2, "disagree": 1, "too_close_to_tell": 1}, "on_each_pair's_order": {"agree": 4, "disagree": 1, "too_close_to_tell": 1}}, "PBE0-D3(BJ) against ωB97M-V": {"on_each_member's_sign": {"agree": 3, "disagree": 0, "too_close_to_tell": 1}, "on_each_pair's_order": {"agree": 5, "disagree": 1}, "mean_difference": -10.9, "mean_absolute_difference_as_percent_of_the_mean_size": 46.1, "mean_absolute_difference_in_changes_between_members_as_percent_of_their_mean_size": 43.3}, "r²SCAN-D4 against ωB97M-V": {"on_each_member's_sign": {"agree": 3, "disagree": 0, "too_close_to_tell": 1}, "on_each_pair's_order": {"agree": 5, "disagree": 1}, "mean_difference": -10.0, "mean_absolute_difference_as_percent_of_the_mean_size": 41.5, "mean_absolute_difference_in_changes_between_members_as_percent_of_their_mean_size": 43.3}, "LC-ωPBE-D3(BJ) against ωB97M-V": {"on_each_member's_sign": {"agree": 4, "disagree": 0}, "on_each_pair's_order": {"agree": 4, "disagree": 1, "too_close_to_tell": 1}, "mean_difference": -9.72, "mean_absolute_difference_as_percent_of_the_mean_size": 51.0, "mean_absolute_difference_in_changes_between_members_as_percent_of_their_mean_size": 51.7}, "ωB97M-V in C-PCM against ωB97M-V": {"on_each_member's_sign": {"agree": 2, "disagree": 1, "too_close_to_tell": 1}, "on_each_pair's_order": {"agree": 6, "disagree": 0}, "mean_difference": -7.97, "mean_absolute_difference_as_percent_of_the_mean_size": 31.4, "mean_absolute_difference_in_changes_between_members_as_percent_of_their_mean_size": 39.0}, "CCSD(T) against ωB97M-V": {"on_each_member's_sign": {"agree": 2, "disagree": 0}, "on_each_pair's_order": {"agree": 1, "disagree": 0}, "mean_difference": 2.15, "mean_absolute_difference_as_percent_of_the_mean_size": 11.6, "mean_absolute_difference_in_changes_between_members_as_percent_of_their_mean_size": 65.4}}}, {"quantity": "the free energy of the whole reaction with the neutral reagent, between separate molecules with no explicit water at 25 °C, in kJ/mol", "methods_and_checks": ["Each cluster is a free molecule, whose name gives the bond that breaks after a dash, or as atoms 1 and 2 of its SMILES, and one step's rate isn't a film's etch rate. The functionals' values are def2-TZVPD single points by PySCF 2.15.1, in SMD water unless another continuum is named, on B3LYP-D4's structures, which a learned potential proposed, and with B3LYP-D4's vibrations. Any CCSD(T) is Psi4 1.11's DLPNO, with MP2's correction to the basis limit and ωB97M-V's solvation. The separate reactants are the cluster alone, and the etchant with its waters, each at 1 mol/L but for water, which is pure.", "Against eight measured equilibria, ωB97M-V's net reactions are 28 kJ/mol (109%) too favourable for the four in which HF replaces a borate's OH, and 6 (47%) off on average for the rest."], "members": [{"member": "Ga(OH)₂(H₂O)–NH₂", "note": "The form of [NH2][Ga]([OH])([OH])<-[OH2] that is used has NH₃(Ga) and OH(Ga) in place of the named form's NH₂(Ga) and OH₂(Ga), since none was found that is clearly lower by ωB97M-V.", "ωB97M-V": -24.9, "PBE0-D3(BJ)": -25.2, "r²SCAN-D4": -23.7, "LC-ωPBE-D3(BJ)": -18.1, "CCSD(T)": -22.3, "ωB97M-V in C-PCM": -23.7}, {"member": "Ga(OH)₂(H₂O)–PH₂", "ωB97M-V": -83.5, "PBE0-D3(BJ)": -77.4, "r²SCAN-D4": -81.9, "LC-ωPBE-D3(BJ)": -80.5, "CCSD(T)": -80.8, "ωB97M-V in C-PCM": -82.6}, {"member": "Ga(OH)₂(H₂O)–AsH₂", "ωB97M-V": -68.0, "PBE0-D3(BJ)": -62.6, "r²SCAN-D4": -67.8, "LC-ωPBE-D3(BJ)": -67.1, "CCSD(T)": -65.4, "ωB97M-V in C-PCM": -65.9}, {"member": "Ga(OH)₂(H₂O)–SbH₂", "ωB97M-V": -64.1, "PBE0-D3(BJ)": -57.5, "r²SCAN-D4": -63.9, "LC-ωPBE-D3(BJ)": -63.8, "CCSD(T)": -60.7, "ωB97M-V in C-PCM": -61.9}], "agreement": {"margin": 4.0, "all methods": {"on_each_member's_sign": {"agree": 4, "disagree": 0}, "on_each_pair's_order": {"agree": 5, "disagree": 0, "too_close_to_tell": 1}}, "PBE0-D3(BJ) against ωB97M-V": {"on_each_member's_sign": {"agree": 4, "disagree": 0}, "on_each_pair's_order": {"agree": 5, "disagree": 0, "too_close_to_tell": 1}, "mean_difference": 4.45, "mean_absolute_difference_as_percent_of_the_mean_size": 7.7, "mean_absolute_difference_in_changes_between_members_as_percent_of_their_mean_size": 11.9}, "r²SCAN-D4 against ωB97M-V": {"on_each_member's_sign": {"agree": 4, "disagree": 0}, "on_each_pair's_order": {"agree": 5, "disagree": 0, "too_close_to_tell": 1}, "mean_difference": 0.8, "mean_absolute_difference_as_percent_of_the_mean_size": 1.3, "mean_absolute_difference_in_changes_between_members_as_percent_of_their_mean_size": 2.9}, "LC-ωPBE-D3(BJ) against ωB97M-V": {"on_each_member's_sign": {"agree": 4, "disagree": 0}, "on_each_pair's_order": {"agree": 5, "disagree": 0, "too_close_to_tell": 1}, "mean_difference": 2.75, "mean_absolute_difference_as_percent_of_the_mean_size": 4.6, "mean_absolute_difference_in_changes_between_members_as_percent_of_their_mean_size": 12.0}, "CCSD(T) against ωB97M-V": {"on_each_member's_sign": {"agree": 4, "disagree": 0}, "on_each_pair's_order": {"agree": 5, "disagree": 0, "too_close_to_tell": 1}, "mean_difference": 2.82, "mean_absolute_difference_as_percent_of_the_mean_size": 4.7, "mean_absolute_difference_in_changes_between_members_as_percent_of_their_mean_size": 1.4}, "ωB97M-V in C-PCM against ωB97M-V": {"on_each_member's_sign": {"agree": 4, "disagree": 0}, "on_each_pair's_order": {"agree": 5, "disagree": 0, "too_close_to_tell": 1}, "mean_difference": 1.6, "mean_absolute_difference_as_percent_of_the_mean_size": 2.7, "mean_absolute_difference_in_changes_between_members_as_percent_of_their_mean_size": 2.7}}}]}